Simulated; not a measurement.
{"material": "amorphous Ge₄₈Se₃₂Te₂₀", "nominal_atomic_percent": {"Ge": 48.0, "Se": 32.0, "Te": 20.0}, "how_its_cells_were_made": "A learned potential (a NEP) cooled 6 melts of about 100 atoms (starting temperature 1200 K) at 0.7 to 2.1 K/ps, under 0.3 GPa, and another, PET-MAD, annealed them. VASP, in r²SCAN+rVV10 without spin, then relaxed each glass's atoms and volume at 0 K. The melts were cooled under a load, which was chosen to bring six trial glasses near their measured densities. So fast a quench leaves more disorder than a real glass has, and the composition may really crystallise or unmix.", "cell": "Number 5 of 6. One cell's values scatter about the glass's.", "atoms_in_the_cell": {"Ge": 48, "Se": 32, "Te": 20}, "structure": {"method": "A learned potential's quench, last relaxed in r²SCAN+rVV10 by our DFT code.", "cubic_cell_side_angstrom": 14.266, "positions_angstrom": {"Ge": [[7.27, 10.14, 4.54], [11.72, 2.22, 0.49], [9.29, 4.38, 5.72], [12.6, 13.48, 7.11], [7.01, 12.5, 11.89], [1.08, 1.84, 8.81], [1.82, 8.29, 13.81], [1.67, 10.16, 2.76], [6.8, 10.2, 8.31], [13.57, 7.17, 4.86], [3.5, 10.67, 6.03], [13.06, 10.56, 0.14], [6.61, 7.57, 13.42], [11.36, 1.36, 7.28], [2.74, 3.11, 5.17], [8.18, 10.94, 10.28], [4.99, 2.88, 1.79], [0.7, 6.51, 2.8], [8.19, 1.97, 13.51], [3.75, 8.86, 11.39], [5.68, 4.93, 6.66], [8.27, 9.79, 1.22], [7.84, 4.97, 2.54], [9.33, 12.01, 7.01], [5.02, 8.43, 8.13], [1.02, 12.66, 10.96], [2.79, 2.52, 2.8], [11.43, 6.42, 8.47], [1.47, 12.71, 6.09], [6.57, 6.99, 3.42], [13.46, 2.71, 7.45], [12.02, 9.21, 10.86], [1.01, 4.12, 2.09], [10.99, 13.0, 3.68], [1.23, 1.23, 13.5], [10.49, 0.66, 11.09], [10.57, 13.01, 13.65], [9.53, 8.94, 11.05], [7.29, 12.2, 0.13], [6.23, 5.08, 13.21], [0.51, 3.93, 5.77], [2.85, 13.51, 4.07], [1.04, 5.84, 9.11], [7.97, 13.82, 5.76], [3.37, 13.49, 12.58], [5.58, 1.5, 14.11], [13.63, 8.2, 14.04], [4.21, 1.54, 6.31]], "Se": [[4.8, 12.39, 10.97], [2.93, 6.8, 12.33], [8.72, 8.39, 3.42], [10.7, 2.71, 12.51], [13.48, 3.81, 3.75], [3.04, 9.34, 9.18], [0.77, 11.63, 1.1], [8.58, 9.65, 6.73], [5.01, 0.23, 4.44], [4.07, 5.05, 4.9], [12.85, 7.28, 12.03], [8.36, 4.81, 0.21], [5.87, 8.96, 0.93], [0.98, 6.18, 6.51], [8.47, 12.34, 3.79], [3.78, 11.23, 3.44], [10.03, 4.74, 3.39], [8.7, 14.18, 0.72], [2.47, 3.74, 9.09], [4.56, 8.46, 5.82], [12.6, 14.2, 0.12], [10.99, 11.02, 1.13], [12.88, 6.88, 1.55], [11.48, 11.71, 5.87], [2.69, 10.32, 12.93], [6.11, 8.85, 11.38], [1.84, 0.44, 2.16], [11.15, 5.99, 6.19], [7.47, 6.23, 5.81], [10.08, 12.08, 9.29], [6.91, 2.83, 3.2], [2.57, 8.04, 1.9]], "Te": [[13.97, 0.25, 5.14], [7.69, 0.62, 11.11], [2.86, 14.27, 7.99], [12.83, 11.55, 11.92], [5.67, 12.16, 7.0], [5.21, 6.0, 9.0], [12.97, 4.44, 9.51], [10.31, 1.21, 4.91], [14.14, 11.91, 8.53], [14.16, 3.63, 14.02], [9.18, 6.66, 9.76], [14.17, 0.88, 11.03], [9.79, 2.33, 8.99], [4.91, 13.28, 0.65], [12.75, 8.68, 8.42], [0.13, 9.79, 4.75], [4.5, 5.27, 0.98], [9.28, 8.03, 13.52], [6.33, 2.51, 7.4], [3.64, 2.01, 12.31]]}}, "density": {"method": "The volume that VASP's r²SCAN+rVV10 gave after the learned potential's quench.", "known_error": "It was about 4% under the measured density in 32 chalcogenide glasses and films.", "g_per_cm3": 4.9}, "thermal_conductivity": {"method": "Calculated by the harmonic theory of Allen and Feldman, in r²SCAN+rVV10 without spin, by our plane-wave PAW DFT code. That relaxed the cell's atoms again at its volume, to 0.003 eV/Å, and found its force constants by perturbation theory, at 300 eV and Γ. They were interpolated to 4×4×4 wavevectors. The long-ranged forces of the Born charges are left out in this cell, where the filled and empty levels at that k-point, which may be a defect's, lie within 0.5 eV, and the levels there are smeared by 0.05 eV. A mode's diffusivity sums its couplings to the others by the heat flux, and we gave that sum's delta function a Gaussian's standard deviation of 0.38 meV, which is four spacings of the lower half of the modes. The modes have Bose–Einstein statistics, and the structure is frozen at every temperature. Anharmonicity, the long free paths of sound waves, any electrons' heat and a film's interfaces are left out.", "known_error": "It usually reads low, and it failed its check on changes. For about 35 chalcogenide glasses and films at room temperature, it gave a median of about 0.75 of the measured value, and 0.6 to 1.15 for eight in ten. Most bulk selenides read about 0.7, as did Ge₂Sb₂Te₅, the best-measured film, while one laboratory's films and two Te-rich glasses mostly read high. It followed the changes among bulk Ge–Ga–Se glasses, but among like tellurides it did worse than assuming none. Other temperatures are unchecked, and many such glasses soften or crystallise below 600 K.", "at_300_k_w_per_m_k": 0.159, "along_x_y_and_z_at_300_k_w_per_m_k": [0.156, 0.16, 0.16], "by_temperature_w_per_m_k": {"100 K": 0.144, "150 K": 0.152, "200 K": 0.156, "250 K": 0.158, "300 K": 0.159, "400 K": 0.16, "500 K": 0.16, "600 K": 0.161}}, "notes_on_the_results": {"remarks": ["1 of the 6 melts showed Bragg peaks at first, and ended amorphous only when cooled again, faster."]}, "run_times": ["r²SCAN+rVV10 relaxation, perturbation theory and Allen–Feldman sums in our DFT code (100 atoms): 1,016 s on 16 vCPUs (AMD EPYC)."]}